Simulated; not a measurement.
{"formula": "Ta6W5Cr", "space_group": "Immm", "property": "orbital make-up of the electronic states", "method": {"name": "r²SCAN, with Löwdin's projections of the states", "program": "our DFT code", "known_error": "In our tests on 61 crystals, our DFT code and VASP agreed within 0.05 eV on a centre and 1 point on a share nine times in ten, but another choice of orbitals often changes a share by 10 to 60% of itself, and typically moves a centre by 0.1 eV, or by 0.3 for an early metal's d and 0.7 for a metal's p."}, "notes": ["Our DFT code projects the states on free atoms' orbitals, made orthogonal by Löwdin's method, and our own script averages over energy, so counts and shares are approximate.", "A shell's centre is the mean energy of the middle 80% of its filled states, over all its element's atoms, and its marks are the means around their 10% and 90% points. Its count includes its share of the bonds, so a formally empty shell has one too.", "Energies are from the Fermi level, and states are counted down to −17 eV. A shell may have gaps between its marks, so its centre is a mean and needn't be a level. Weight in a distant band can pull a mark far out, and the centre too.", "Densities of states are of both spins, and are converged to about 5%, except beside narrow peaks and in dips. Those at the Fermi level are averaged over about 0.1 eV, so beside a steep edge they take in its tail.", "The rest of the states lies in shells that aren't named, such as most elements' outer s, or in no orbital, as between the atoms. Most metals' empty p shells aren't projected on, so their neighbours' counts and shares take in part of that weight.", "These states are calculated without spin–orbit coupling, which would split Ta 5d and W 5d.", "The remaining notes are on the crystal's structure and ground state.", "r²SCAN puts the magnetic metals Cr, Fe and Co too low in energy beside many of their compounds, so one that has been made can seem unstable, most of all where that element is among its competing phases.", "r²SCAN can give a metal moments that are too large, or that the real one lacks, and can choose the wrong order."], "structure": {"cell": {"a": 4.546, "b": 6.427, "c": 13.668}, "sites": [["Ta", "4g", 0, 0.2487, 0], ["Ta", "8l", 0, 0.2506, 0.333], ["W", "2b", 0, 0.5, 0.5], ["W", "4i", 0, 0, 0.1669], ["W", "4j", 0.5, 0, 0.3362], ["Cr", "2c", 0.5, 0.5, 0]], "relaxed_in": "r²SCAN", "starting_structure": "a calculated one from the Alexandria database"}, "values": {"filled_shells": {"Ta 5d": {"electrons_per_atom": 4.0, "centre_eV": -2.2, "lower_mark_eV": -4.3, "upper_mark_eV": -0.6}, "W 5d": {"electrons_per_atom": 5.0, "centre_eV": -2.07, "lower_mark_eV": -4.2, "upper_mark_eV": -0.5}, "Cr 3d": {"electrons_per_atom": 5.0, "centre_eV": -1.98, "lower_mark_eV": -3.7, "upper_mark_eV": -0.6}}, "states_at_the_fermi_level_per_eV_per_atom": 0.58, "mean_states_per_eV_per_atom_in_ranges_from_the_fermi_level": {"−1.5 to 0 eV": 1.21, "−0.3 to 0 eV": 0.79, "0 to 0.3 eV": 0.52, "0 to 1.5 eV": 0.5}, "shares_at_the_fermi_level_percent": {"W 5d": 37, "Ta 5d": 34, "Cr 3d": 10, "the rest": 19}, "states_at_the_fermi_level_per_eV_per_atom_of_its_element": {"Ta 5d": 0.39, "W 5d": 0.51, "Cr 3d": 0.71}}, "ground_state": {"method": "r²SCAN", "program": "our DFT code", "energy_above_hull_meV_per_atom": 31, "magnetic_order": "antiferromagnetic"}, "notes_on_the_results": {"notes": ["Within 1.5 eV of the Fermi level the density of states, per eV and atom and averaged over about 0.1 eV, is highest (1.61) at −0.90 eV. It stays above half of that from −2.48 to −0.18 eV, which reaches beyond those 1.5 eV. Within 1.5 eV of the Fermi level it is lowest (0.36) at the upper end of that range."]}, "run_times": {"this_property": ["Our DFT code, r²SCAN single point with density of states (24 atoms, 8×8×8 k-mesh, 15×15×15 k-mesh for the density of states, spin-polarised): 10 min on 16 vCPUs (AMD EPYC)."]}}